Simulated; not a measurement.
{"material": "amorphous Ge₄₅Te₅₅", "family": "selector and phase-change alloys", "design": {"base": "Ge", "second": "Te", "second_percent": 55, "third": null, "third_percent": 0, "fourth": null, "fourth_percent": 0}, "nominal_atomic_percent": {"Ge": 45.0, "Te": 55.0}, "method": "One cell of this glass, which learned potentials quenched from the melt and DFT then relaxed. One cell's values scatter about the glass's. The melts were cooled under a load, which was chosen to bring six trial glasses near their measured densities. So fast a quench leaves more disorder than a real glass has, and the composition may really crystallise or unmix. VASP then calculated the cells in r²SCAN+rVV10 at one k-point, without spin. A cell counts as relaxed if no force is over 0.15 eV/Å. A learned potential proposes how the ions follow a strain or a field, and directions in which it slides are pinned. That can leave one cell's modulus a fifth too high. The moduli are Voigt's averages, an upper bound. Neighbours are counted within 0.4 Å of the sum of their covalent radii but not across four-membered rings, and their means are over the atoms. The mean bond length averages each kind of bond's median. The formation energy is from the elements' crystals and molecules, whose runs had their own cutoff and k-meshes, with no correction. The electrons' responses are plain r²SCAN's. The spectrum is of independent electrons on a finer mesh, with the empty bands raised by HSE06's shift. Tauc's line is fitted where α is 100,000 to 400,000 per cm. The index is at 1550 nm, from that spectrum alone. The index leaves out the defects' absorption, below the Tauc gap or under 0.25 eV in r²SCAN. A nearly gapless cell's index can be a fifth from the others'.", "check_against_measurements": {"summary": "Against measurements on chalcogenide films and glasses, this method's mean error, and its root-mean-square error in a change, were: density 3% low and 4% (32 cases, and 1 with no value); Young's modulus 14% low and 20% (32 cases); index 7% high and 11% (18 cases); dielectric constant κ 4% high and 24% (8 cases, and 2 with no value); Tauc gap 22% low and 29% (27 cases). Over amorphous materials of all sorts, they were 1% high and 2% for 50 bond lengths, and 1% high and 13% for 53 coordination numbers. Between like materials the Tauc gap did no better than predicting no change. There were too few cases to judge dielectric constant κ. No formation energy or thermal conductivity was compared.", "properties": {"density": {"bar": "met", "least_change_taken_as_resolved": "10%"}, "Young's modulus": {"bar": "missed, with an error in a change of 20%, against a bar of 13% and 44% for predicting no change", "least_change_taken_as_resolved": "22%"}, "refractive index": {"bar": "missed, with an error in a change of 11%, against a bar of 3.5% and 22% for predicting no change", "least_change_taken_as_resolved": "13%"}, "mean bond length": {"bar": "missed, with an error in a change of 2.7% among films, against a bar of 2% and 22% for predicting no change", "least_change_taken_as_resolved": "4%"}, "mean coordination number": {"bar": "missed, with an error in a change of 13% (15% among films), against a bar of 10% and 69% for predicting no change", "least_change_taken_as_resolved": "17%"}}, "failed": {"Tauc gap, between like materials": "an error in a change of 29%, against a bar of 9% and 24% for predicting no change"}}, "atoms_in_the_cell": {"Ge": 45, "Te": 55}, "density_g_per_cm3": 5.545, "youngs_modulus_gpa": 28.681, "mean_coordination": 2.9, "mean_bond_length_angstrom": 2.714, "formation_energy_ev_per_atom": 0.057, "bulk_modulus_gpa": 21.297, "shear_modulus_gpa": 11.243, "failures": [], "structure_from_the_learned_potential": {"cubic_cell_side_angstrom": 14.491, "positions_angstrom": {"Ge": [[1.749, 6.381, 0.3], [7.947, 3.472, 8.474], [7.662, 1.35, 1.546], [13.886, 12.436, 1.465], [1.618, 7.539, 7.682], [8.215, 5.681, 5.426], [13.867, 0.608, 6.646], [14.449, 12.534, 12.054], [11.971, 5.246, 13.09], [3.49, 10.867, 8.719], [10.992, 8.61, 2.58], [2.711, 14.032, 6.582], [4.963, 1.802, 3.823], [10.979, 12.222, 5.85], [11.132, 13.719, 3.551], [8.785, 3.128, 13.282], [5.482, 4.331, 11.694], [14.104, 3.577, 2.552], [12.077, 2.504, 1.545], [10.974, 8.205, 6.477], [3.762, 11.244, 12.677], [0.138, 6.322, 10.756], [5.413, 2.261, 6.296], [5.698, 14.177, 8.551], [3.249, 9.166, 4.639], [13.939, 13.55, 9.78], [7.942, 8.802, 1.281], [8.711, 10.581, 8.839], [13.909, 10.639, 5.059], [1.985, 3.56, 5.803], [5.413, 4.174, 1.041], [12.306, 0.699, 14.286], [1.573, 7.618, 3.519], [5.75, 0.218, 12.807], [7.772, 9.72, 5.057], [6.314, 12.176, 1.309], [1.77, 10.974, 1.229], [3.079, 4.791, 1.636], [2.125, 6.07, 12.323], [9.587, 5.733, 8.684], [11.551, 12.68, 9.913], [5.856, 12.966, 10.75], [11.867, 8.844, 10.43], [9.1, 10.978, 12.647], [12.235, 2.827, 10.577]], "Te": [[0.86, 8.818, 9.79], [8.321, 7.777, 7.302], [3.145, 8.488, 1.017], [1.703, 5.034, 8.204], [0.318, 14.457, 13.853], [13.386, 9.735, 2.469], [13.748, 14.102, 3.606], [6.491, 7.242, 2.912], [3.697, 1.483, 8.267], [11.277, 0.072, 7.151], [6.862, 2.161, 11.136], [1.188, 10.401, 13.017], [9.894, 4.929, 11.514], [2.531, 0.735, 4.232], [13.867, 3.567, 12.613], [14.396, 7.925, 5.72], [10.169, 8.107, 0.113], [4.024, 8.461, 7.078], [10.941, 0.971, 12.094], [4.785, 12.413, 6.754], [6.733, 14.289, 3.59], [9.996, 3.925, 6.642], [3.126, 13.12, 10.783], [6.882, 5.316, 13.711], [10.323, 1.768, 3.296], [9.191, 10.592, 2.881], [0.582, 12.593, 7.548], [11.738, 10.667, 8.216], [7.936, 13.834, 14.138], [5.357, 6.358, 10.07], [10.651, 4.546, 0.763], [5.929, 4.726, 7.058], [3.07, 3.621, 12.29], [14.481, 1.549, 9.397], [4.973, 1.674, 0.62], [1.96, 11.431, 4.384], [7.266, 4.405, 2.857], [14.0, 6.083, 1.656], [9.213, 8.696, 11.133], [3.226, 5.508, 4.168], [10.846, 6.553, 4.202], [13.087, 7.582, 12.786], [12.054, 6.68, 8.515], [8.893, 12.883, 10.384], [11.245, 12.987, 0.872], [5.474, 10.165, 3.547], [3.731, 12.821, 0.482], [8.297, 12.025, 6.363], [13.879, 3.685, 5.138], [5.936, 10.405, 9.895], [1.772, 2.531, 1.517], [12.104, 11.37, 12.244], [7.601, 0.983, 7.213], [6.6, 9.997, 13.914], [4.21, 7.66, 12.271]]}}, "structure_relaxed_by_dft": {"cubic_cell_side_angstrom": 14.55, "positions_angstrom": {"Ge": [[1.811, 6.328, 0.229], [7.905, 3.456, 8.472], [7.636, 1.333, 1.425], [13.903, 12.499, 1.687], [1.564, 7.586, 7.78], [8.278, 5.732, 5.454], [13.89, 0.695, 6.766], [14.504, 12.612, 12.25], [11.982, 5.281, 13.122], [3.536, 10.848, 8.669], [11.045, 8.562, 2.573], [2.671, 14.171, 6.652], [4.876, 1.858, 3.699], [11.04, 12.305, 5.941], [11.014, 13.897, 3.679], [8.855, 3.094, 13.415], [5.588, 4.278, 11.7], [14.133, 3.664, 2.626], [12.111, 2.561, 1.628], [11.169, 8.209, 6.456], [3.843, 11.374, 12.702], [0.096, 6.287, 10.814], [5.381, 2.339, 6.192], [5.788, 14.183, 8.431], [3.172, 9.191, 4.637], [14.142, 13.622, 9.918], [7.999, 8.866, 1.286], [8.826, 10.64, 8.88], [13.928, 10.579, 5.156], [2.015, 3.599, 5.904], [5.451, 4.187, 1.071], [12.366, 0.724, 14.436], [1.5, 7.645, 3.466], [5.747, 0.16, 12.77], [7.718, 9.776, 5.065], [6.4, 12.197, 1.263], [1.833, 10.98, 1.222], [3.099, 4.778, 1.664], [2.165, 6.015, 12.309], [9.491, 5.839, 8.773], [11.671, 12.739, 9.938], [5.936, 12.957, 10.657], [12.003, 8.882, 10.449], [9.197, 10.974, 12.795], [12.245, 2.785, 10.603]], "Te": [[0.851, 8.883, 9.89], [8.426, 7.914, 7.216], [3.166, 8.502, 0.97], [1.8, 5.085, 8.312], [0.336, 0.047, 13.973], [13.423, 9.781, 2.515], [13.675, 14.203, 3.791], [6.542, 7.237, 2.902], [3.82, 1.476, 8.298], [11.312, 0.115, 7.365], [6.962, 2.093, 11.124], [1.282, 10.487, 13.054], [9.907, 4.869, 11.574], [2.431, 0.767, 4.26], [13.909, 3.645, 12.555], [14.442, 7.857, 5.76], [10.221, 8.231, 0.02], [3.985, 8.473, 7.077], [11.036, 0.899, 12.211], [4.681, 12.476, 6.66], [6.661, 14.404, 3.55], [10.042, 3.986, 6.755], [3.182, 13.263, 10.83], [6.931, 5.299, 13.764], [10.324, 1.898, 3.383], [9.307, 10.586, 2.962], [0.525, 12.7, 7.574], [11.764, 10.708, 8.225], [7.929, 13.826, 14.137], [5.443, 6.336, 10.097], [10.65, 4.568, 0.735], [5.919, 4.782, 7.036], [3.164, 3.566, 12.268], [0.043, 1.581, 9.523], [5.017, 1.716, 0.468], [1.898, 11.483, 4.473], [7.284, 4.345, 2.931], [14.056, 6.072, 1.494], [9.289, 8.755, 11.218], [3.206, 5.585, 4.198], [10.987, 6.49, 4.22], [13.112, 7.618, 12.825], [12.057, 6.672, 8.594], [9.014, 12.96, 10.474], [11.274, 13.108, 0.999], [5.367, 10.08, 3.445], [3.799, 12.862, 0.513], [8.331, 12.056, 6.413], [13.97, 3.799, 5.233], [5.958, 10.405, 9.833], [1.688, 2.542, 1.572], [12.232, 11.382, 12.291], [7.584, 1.034, 7.064], [6.618, 10.029, 13.94], [4.273, 7.605, 12.308]]}}, "run_times": ["melt and quench on a learned NEP in LAMMPS, and an anneal on PET-MAD-S 1.6, 6 runs (100 atoms): 1,172 to 1,862 s each on 4 vCPUs (AMD EPYC).", "r²SCAN+rVV10 relaxation in VASP, 6 runs (100 atoms): 394 to 1,189 s each on 16 vCPUs (AMD EPYC, Intel Xeon).", "a step, with no result, 4 runs: 51 to 94 s each on 16 vCPUs (AMD EPYC, Intel Xeon).", "r²SCAN+rVV10 elastic constants in VASP, 6 runs (100 atoms): 526 to 1,320 s each on 16 vCPUs (AMD EPYC, Intel Xeon).", "HSE06 levels in VASP, 4 runs (100 atoms): 149 to 230 s each on 16 vCPUs (AMD EPYC, Intel Xeon).", "r²SCAN optical spectrum in VASP, 4 runs (100 atoms): 399 to 765 s each on 16 vCPUs (AMD EPYC, Intel Xeon)."]}